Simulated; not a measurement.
{"formula": "KInS2", "space_group": "C2/c", "property": "relaxed structure and ground state", "method": {"name": "RPBE", "program": "dft", "in_general": "The crystal is relaxed with density functional theory in a plane-wave PAW code, using RPBE, a GGA functional, with spin. DFT starts from a learned potential's guess (PET-MAD or PET-OMat) where that lies near the starting structure, and from the starting structure too where the guess goes far. A few collinear magnetic orders are tried wherever a moment survives, and the relaxation keeps the starting symmetry unless such an order lowers it. All this is at 0 K, for perfectly ordered crystals, without zero-point energy, spin–orbit coupling, a Hubbard U or long-range dispersion forces."}, "values": {"volume_Å3_per_atom": 31.27, "density_g_per_cm3": 2.89, "formation_energy_eV_per_atom": -0.931, "band_gap_eV": 2.06, "least_direct_gap_eV": 2.08, "magnetic_order": "none"}, "structure": {"cell": {"a": 11.415, "b": 11.415, "c": 15.624, "beta": 100.62}, "sites": [["K", "8f", 0.0357, 0.1889, 0.385], ["K", "8f", 0.2162, 0.4386, 0.1169], ["In", "8f", 0.1004, 0.1886, 0.6574], ["In", "8f", 0.1469, 0.4358, 0.8432], ["S", "4e", 0, 0.4317, 0.25], ["S", "4e", 0, 0.9443, 0.25], ["S", "8f", 0.0474, 0.3126, 0.9423], ["S", "8f", 0.2034, 0.0635, 0.5609], ["S", "8f", 0.2435, 0.188, 0.2493]], "relaxed_in": "RPBE", "starting_structure": "a measured one from the Crystallography Open Database", "before_relaxation": {"space_group": "C2/c", "cell": {"a": 11.003, "b": 10.995, "c": 15.021, "beta": 100.6}, "sites": [["K", "8f", 0.0342, 0.1874, 0.384], ["K", "8f", 0.2168, 0.4382, 0.1165], ["In", "8f", 0.1004, 0.1885, 0.6552], ["In", "8f", 0.1478, 0.4361, 0.8448], ["S", "4e", 0, 0.4284, 0.25], ["S", "4e", 0, 0.9487, 0.25], ["S", "8f", 0.0485, 0.3129, 0.9464], ["S", "8f", 0.2017, 0.0643, 0.5557], ["S", "8f", 0.2403, 0.1879, 0.2494]]}}, "measured": ["Measured at an unlisted temperature: a = 11.003 Å, b = 10.995 Å, c = 15.021 Å and β = 100.60° (Eisenmann and Hofmann, Zeitschrift für Kristallographie 195, 318, 1991; COD 8104474). The relaxed volume is 12.0% larger. In the measured cell, the relaxed fractional coordinates put every atom within 0.08 Å of its measured place."], "notes_on_the_results": {"notes": ["Relaxed KInS₂: space group C2/c, 32 atoms in the primitive cell, 31.27 Å³ per atom, 2.89 g/cm³", "Neighbours: K1 has 6 S at 3.34 to 3.48 Å [distorted KS₆ trigonal prism; 2 more S at 4.08 to 4.16 Å]. K2 has 6 S (1 at 3.36, 1 at 3.40 and 4 at 3.51 Å) [distorted KS₆ trigonal prism; 2 more S at 4.12 to 4.16 Å]. In1 and In2 have 4 S at 2.51 to 2.52 Å [InS₄ tetrahedron]. S1, S2 and S5 have 2 In at 2.51 Å (106° apart) and 4 K at 3.46 to 3.51 Å. S3 and S4 have 2 In at 2.51 to 2.52 Å (105 to 108° apart) and 2 K at 3.34 to 3.40 Å. The shortest In–In distance is 3.99 Å.", "Formation energy: −0.931 eV per atom, from bcc K (space group Im-3m), tetragonal In (space group I4/mmm) and orthorhombic S₈ (space group Fddd).", "Magnetism: no moments survive from a start with parallel spins.", "Band gap (RPBE): 2.06 eV, indirect, from a point near k = (0.2, 0.2, −0.13) to Γ. At their nearest, the two edges' k-points lie 0.16 Å⁻¹ apart. The least direct gap is 2.08 eV, at Γ. Here k is in the reciprocal axes of the conventional cell."]}, "run_times": {"this_calculation": ["The learned potential PET-MAD, first guess at the structure, which DFT may not use (32 atoms): 13 s on 4 vCPUs (AMD EPYC).", "RPBE single point (32 atoms, 12 k-points, spin-polarised): 57 s on 4 vCPUs (Intel Xeon).", "RPBE single point (32 atoms, 48 k-points): 10 s on 16 vCPUs (AMD EPYC).", "RPBE relaxation (32 atoms, 12 k-points, 6 steps): 16 s on 16 vCPUs (AMD EPYC).", "RPBE single point with band energies, 2 runs (32 atoms, 12 k-points): 20 s (bands at 20 k-points) and 25 s (bands at 37 k-points) on 16 vCPUs.", "Together these used 24 vCPU-minutes."]}}